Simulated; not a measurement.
{"formula": "KLi6WO6", "space_group": "R-3m", "property": "magnetic ground state among collinear orders", "method": {"name": "r²SCAN+U (U = 3 eV on W)", "program": "dft", "known_error": "On oxides and halides with a U in our tests, it told rightly whether a magnet has a net moment or is an antiferromagnet in 158 of 184, missed measured ordered moments by 0.3 μB on average, and gave an order to 10 of 11 that really have none. Its competing phases and elements may have used any of our builds. Put on one zero, their energies agreed within 0.13 meV per atom in nine of ten, but about one magnetic run in fifty ended in another state."}, "notes": ["The moments are spins alone, and a site's is that within a sphere whose radius is about 0.4 of its atom's shortest bond. That holds only a third to three quarters of a 4d or 5d ion's spin.", "The values with spin–orbit coupling rest on a further run, with no atom moved and the spins started along c. All the others leave it out.", "The gap in r²SCAN+U may be too narrow, but a U on Mo or W can also open a gap in a crystal that is really a metal.", "The magnetic orders were compared without spin–orbit coupling, which is strong on W, and can change which is lowest.", "A U can give moments to a compound with one d electron that really has none, as it does the metal SrVO₃, and VO₂, whose ions really pair."], "caution": "Some of these results are doubtful; see the notes after them.", "structure": {"cell": {"a": 8.203, "c": 7.111}, "sites": [["K", "3a", 0, 0, 0], ["Li", "18g", 0.3448, 0, 0.5], ["W", "3b", 0, 0, 0.5], ["O", "18h", 0.1196, 0.8804, 0.6503]], "relaxed_in": "r²SCAN+U (U = 3 eV on W)", "starting_structure": "a calculated one, made by putting other elements into a structure from the Materials Project or the Crystallography Open Database and relaxing it with the learned potential PET-OMat"}, "values": {"magnetic_order": "ferromagnetic", "kind_of_order_is_decided_in_this_method": false, "net_moment_μB_per_formula_unit": 1.0, "magnetisation_T": 0.084, "site_moments_μB": {"W": 0.48}, "with_spin_orbit": {"sizes_of_spin_moments_μB": {"W": 0.44}, "net_spin_moment_μB_per_formula_unit": 0.93}, "without_it_on_the_same_k_points": {"sizes_of_spin_moments_μB": {"W": 0.48}, "net_spin_moment_μB_per_formula_unit": 1.0}, "list_of_orders": [{"order": "parallel spins", "energy_meV_per_magnetic_atom": 0}, {"order": "spins opposed in all of the W–W pairs at 5.30 Å", "energy_meV_per_magnetic_atom": 0.1}, {"order": "spins opposed in 1/3 of the W–W pairs at 5.30 Å", "energy_meV_per_magnetic_atom": 0.2}, {"order": "spins opposed in 2/3 of the W–W pairs at 5.30 Å", "energy_meV_per_magnetic_atom": 0.3}]}, "ground_state": {"method": "r²SCAN+U", "program": "dft", "energy_above_hull_meV_per_atom": 15}, "notes_on_the_results": {"notes": ["By their coarse meshes of k-points, the list's energies can be several meV off.", "The lowest orders that were compared lie within 1 meV per magnetic atom of each other, so in this method the crystal would order only below about 10 K, if at all, unless other pairs of spins couple more strongly.", "The lowest calculated mixture of competing phases rests on the fitted energy of W, with which that metal's compounds are usually off by 0.1 eV for each of its atoms, and seldom by over 0.3. Alloys and other metal-rich compounds of W are left out in r²SCAN+U, and one of them might lower the mixture.", "The magnetic order is undecided, since the lowest states are too close to rank with confidence. One of them has opposed spins and no net moment, and the values are for another.", "This is the lowest state found from six collinear starts. The list's distances and energies, per W, are from rougher runs with fewer k-points, on the structure relaxed from parallel spins. With the full k-points, and relaxed only where that promised a gain, the best other state lies 0.1 meV per W higher. The gap depends on the order: in r²SCAN+U and on the same k-points, another state, with opposed spins and no net moment, has a gap that is 0.13 eV wider. The list leaves out further states, from +0.3 up.", "The electrons with a U may settle in several states, and this is the lowest that a search found in this cell."]}}